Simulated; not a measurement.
{"formula": "BaEuF5", "space_group": "C2/c", "property": "altermagnetism and spin splitting", "method": {"name": "r²SCAN", "program": "dft", "known_error": "Its classing of a given order agreed with a second analysis for all 137 antiferromagnets in our tests, so it is as sure as the calculated order and structure."}, "notes": ["These values belong to the calculated collinear order, which may well not be the real one, and another order would have others.", "In the calculated order, spins are opposed in all of the Eu–Eu pairs at 3.84 Å and in none at 4.47 Å. The real crystal's pattern can be another.", "The remaining notes are on the crystal's structure and ground state.", "r²SCAN puts Eu's filled 4f levels too high, which narrows the gap of a compound of divalent Eu or closes it, and its volume can be 5% too small. It also binds trivalent Eu too weakly, by about 0.6 eV for each Eu atom beyond its usual error, in our test against measurement.", "Beside the open 4f shell of trivalent Ce, Eu or Yb, the gap in r²SCAN usually opens at the 4f levels, and was 4 to 8 times too narrow in our tests on five oxides.", "r²SCAN can choose the wrong magnetic order, or give one to a crystal that really has none."], "caution": "The crystal's structure or ground state is in some doubt; see the notes after the results.", "structure": {"cell": {"a": 4.465, "b": 16.386, "c": 5.95, "beta": 92.83}, "sites": [["Ba", "4e", 0, 0.1744, 0.25], ["Eu", "4e", 0, 0.4258, 0.25], ["F", "4e", 0, 0.8813, 0.25], ["F", "8f", 0.0128, 0.3139, 0.0086], ["F", "8f", 0.2263, 0.4628, 0.5976]], "relaxed_in": "r²SCAN", "starting_structure": "a calculated one, made by putting other elements into a structure from the Materials Project or the Crystallography Open Database and relaxing it with the learned potential PET-OMat"}, "values": {"is_altermagnet": false, "largest_spin_moment_within_a_sphere_μB": 5.9}, "ground_state": {"method": "r²SCAN", "program": "dft", "energy_above_hull_meV_per_atom": 0, "magnetic_order": "antiferromagnetic", "kind_of_order_is_decided_in_this_method": false}, "notes_on_the_results": {"notes": ["It isn't an altermagnet, since an inversion takes one spin's atoms to the other's, which makes the two spins' bands the same at every k-point. None of the orders that were searched is one.", "The remaining notes are on the crystal's structure and ground state.", "Its Eu has a moment of about 6 μB, which marks it as trivalent, or nearly so. The real trivalent ion has no moment in its ground state, since its orbital moment, which is left out here, cancels its spin. r²SCAN also puts its one empty majority-spin 4f level at or just above the Fermi level, which closes any real gap or makes it far too narrow.", "The magnetic order is undecided, since the lowest states are too close to rank with confidence.", "The gap depends on the order: in r²SCAN and on the same k-points, another state, with a net moment of 6.0 μB per formula unit, has a gap that is 0.07 eV narrower."]}}